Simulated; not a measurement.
{"formula": "LaIr4B4", "space_group": "P4_2/n", "property": "surface energy and work function", "of": {"face": "(1 0 0)", "terminations": ["Ir, with IrB at 0.38 Å beneath it as cut", "La, with Ir at 0.84 Å beneath it as cut"]}, "method": {"name": "r²SCAN on a slab", "program": "dft", "known_error": "In our r²SCAN tests, work functions were 0.2 eV too low on average and up to 0.7 (37 faces of 16 crystals), and five elements' mean surface energies within 21% of measurement; compounds' are untested."}, "notes": ["The surface stress is rough: in our test on one face of a metal, it went from 0.8 to 1.9 N/m with the mesh and the thickness.", "The cut breaks 19.6 Ir–Ir (2.89 to 2.98 Å), 19.6 La–B (2.93 to 3.45 Å), 13.1 La–Ir (3.17 to 3.28 Å) and 6.5 Ir–B (2.12 Å) bonds per nm², for the two new faces together.", "The slab's two sides differ, so its energy and stress are their means, and any pair of numbers is in the order of the terminations.", "The slab is bare and stoichiometric. A learned potential (PET-OMat) chose its cut and starting positions, from which r²SCAN relaxed it, with its middle held. A reconstruction may have been missed, and no other thickness was tried.", "The values leave out spin–orbit coupling.", "The remaining notes are on the crystal's structure and ground state.", "A real form can lie above another if it is made at high pressure or temperature. DFT can also misrank two forms, as r²SCAN puts rutile above anatase, and hcp Co above bcc."], "caution": "The crystal's structure or ground state is in some doubt; see the notes after the results.", "values": {"mean_surface_energy_J_per_m2": 1.87, "work_function_eV": [5.46, 2.32], "mean_tensile_surface_stress_averaged_over_directions_N_per_m": -0.6, "outer_atoms_move_out_from_slab_middle_A": [{"Ir": -0.41}, {"La": -0.25}]}, "structure": {"origin_choice": 2, "cell": {"a": 7.717, "c": 3.96}, "sites": [["La", "2a", 0.25, 0.25, 0.25], ["Ir", "8g", 0.0909, 0.6408, 0.1438], ["B", "8g", 0.0296, 0.9082, 0.1445]], "relaxed_in": "r²SCAN", "starting_structure": "a measured one from the Crystallography Open Database", "slab": {"atoms": 36, "thickness_A": 15.4, "surface_cell": {"a": 3.96, "b": 7.72, "gamma": 90.0}}}, "ground_state": {"method": "r²SCAN", "program": "dft", "energy_above_hull_meV_per_atom": 10, "magnetic_order": "none"}, "notes_on_the_results": {"notes": ["Another cut of this face gives 1.71 J/m².", "The remaining notes are on the crystal's structure and ground state.", "The crystal lies 10 meV per atom above another structure of this formula, one from our own calculations in space group P-1."]}, "run_times": {"this_property": ["The learned potential PET-OMat, first guess at the structure, which DFT may not use (18 atoms): 10 s on 4 vCPUs (AMD EPYC).", "The learned potential PET-OMat, screening and relaxations of candidate slabs, 3 runs (at most 112 atoms): from 77 s (1 face) to 8.0 min (13 faces) on 16 vCPUs (AMD EPYC), summing to 12 min.", "r²SCAN relaxation in a fixed cell, 4 runs (cell with vacuum, 7 steps): from 1.7 min (36 atoms, 50 k-points) to 2.8 min (90 atoms, 20 k-points) on 16 vCPUs (AMD EPYC), summing to 8.7 min.", "r²SCAN single point, 8 runs: from 26 s (18 atoms, 882 k-points) to 2.3 min (90 atoms, 42 k-points, cell with vacuum) on 16 vCPUs (AMD EPYC), summing to 10 min.", "Together these used 8.1 vCPU-hours.", "These runs were for 4 cuts of its faces together."]}}